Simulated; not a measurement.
{"series": "Core levels after adsorption of Hf(NEtMe)4 on β-Si₃N₄(0001)", "what_changes": "how the surface is ended", "about": "These values are gathered from the members' own records, and the series may have further members that aren't given here. A pair of members is compared in the methods that have both. The methods disagree on it if two put it in opposite orders, each by more than any stated margin, and it's otherwise too close to tell if one is within that margin. Signs are counted likewise. A percentage is null where the mean size is within the margin. Agreement between methods doesn't show that they're right.", "quantities": [{"quantity": "Hf 4f7/2 binding energy from the clean face's vacuum level, in eV", "methods_and_checks": ["Plane-wave PAW DFT in VASP 6.6.1, as the difference of total energies with and without a core hole, corrected on a surface for the hole's periodic images. Each functional takes the same structure, which r²SCAN+rVV10 in our DFT code relaxed, mostly from a learned potential's proposal. Each element's binding energies are tied to one measured line, so the functionals' agreement on their size shows little, and it's their changes between members that test them. The runs have a frozen core, and on our test molecules r²SCAN's 2p shifts of Al, Si, P and S were on average 6 to 7% larger than all-electron PySCF's, by up to 0.6 eV, and some metals' were off by as large a share or more. A small shift whose initial- and final-state parts nearly cancel can be off by a larger one. A member with unlike atoms of an element gives the sort that its note names. Unless the quantity names an element, that atom can be of another element from one member to the next, as the one that binds comes first. Outside metals each face has its own zero, its vacuum level, so a change of binding energy between faces includes that of their potentials, and spectra wouldn't show it as it stands. Members can differ in their site and coverage, and their own records have the known errors."], "members": [{"member": "bare β-Si₃N₄(0001)", "note": "4f7/2 of Hf in Hf(NEtMe)4, bonded to 4 N, and to 3 N of the surface; its own record has a doubt; its sort is unchecked against measurements. Its energy was slow to settle, probably as electrons drifted into a level that the hole pulls down, so every functional's value may include some or all of that transfer.", "r²SCAN": 22.12, "HSE06": 22.15, "PBEsol": 21.75}, {"member": "β-Si₃N₄(0001) with 6.0 NH₂ and 6.0 NH per nm²", "note": "4f7/2 of Hf in Hf(NEtMe)4 (which has no bond to the surface), bonded to 4 N; its sort is unchecked against measurements", "r²SCAN": 19.66, "HSE06": 19.67, "PBEsol": 19.36}], "agreement": {"margin": 0.1, "all methods": {"on_each_member's_sign": {"agree": 2, "disagree": 0}, "on_each_pair's_order": {"agree": 1, "disagree": 0}}, "HSE06 against r²SCAN": {"on_each_member's_sign": {"agree": 2, "disagree": 0}, "on_each_pair's_order": {"agree": 1, "disagree": 0}, "mean_difference": 0.02, "mean_absolute_difference_as_percent_of_the_mean_size": 0.1, "mean_absolute_difference_in_changes_between_members_as_percent_of_their_mean_size": 0.8}, "PBEsol against r²SCAN": {"on_each_member's_sign": {"agree": 2, "disagree": 0}, "on_each_pair's_order": {"agree": 1, "disagree": 0}, "mean_difference": -0.335, "mean_absolute_difference_as_percent_of_the_mean_size": 1.6, "mean_absolute_difference_in_changes_between_members_as_percent_of_their_mean_size": 2.8}}}, {"quantity": "shift from free Hf(NEtMe)4's Hf bonded to 4 N, in eV", "methods_and_checks": ["Plane-wave PAW DFT in VASP 6.6.1, as the difference of total energies with and without a core hole, corrected on a surface for the hole's periodic images. Each functional takes the same structure, which r²SCAN+rVV10 in our DFT code relaxed, mostly from a learned potential's proposal. Each element's binding energies are tied to one measured line, so the functionals' agreement on their size shows little, and it's their changes between members that test them. The runs have a frozen core, and on our test molecules r²SCAN's 2p shifts of Al, Si, P and S were on average 6 to 7% larger than all-electron PySCF's, by up to 0.6 eV, and some metals' were off by as large a share or more. A small shift whose initial- and final-state parts nearly cancel can be off by a larger one. A member with unlike atoms of an element gives the sort that its note names. Unless the quantity names an element, that atom can be of another element from one member to the next, as the one that binds comes first. Outside metals each face has its own zero, its vacuum level, so a change of binding energy between faces includes that of their potentials, and spectra wouldn't show it as it stands. Members can differ in their site and coverage, and their own records have the known errors."], "members": [{"member": "bare β-Si₃N₄(0001)", "note": "4f7/2 of Hf in Hf(NEtMe)4, bonded to 4 N, and to 3 N of the surface; counted from free Hf(NEtMe)4's Hf bonded to 4 N; its own record has a doubt; its sort is unchecked against measurements. Its energy was slow to settle, probably as electrons drifted into a level that the hole pulls down, so every functional's value may include some or all of that transfer.", "r²SCAN": 1.99, "HSE06": 2.02, "PBEsol": 1.89}, {"member": "β-Si₃N₄(0001) with 6.0 NH₂ and 6.0 NH per nm²", "note": "4f7/2 of Hf in Hf(NEtMe)4 (which has no bond to the surface), bonded to 4 N; counted from free Hf(NEtMe)4's Hf bonded to 4 N; its sort is unchecked against measurements", "r²SCAN": -0.47, "HSE06": -0.46, "PBEsol": -0.5}], "agreement": {"margin": 0.1, "all methods": {"on_each_member's_sign": {"agree": 2, "disagree": 0}, "on_each_pair's_order": {"agree": 1, "disagree": 0}}, "HSE06 against r²SCAN": {"on_each_member's_sign": {"agree": 2, "disagree": 0}, "on_each_pair's_order": {"agree": 1, "disagree": 0}, "mean_difference": 0.02, "mean_absolute_difference_as_percent_of_the_mean_size": 1.6, "mean_absolute_difference_in_changes_between_members_as_percent_of_their_mean_size": 0.8}, "PBEsol against r²SCAN": {"on_each_member's_sign": {"agree": 2, "disagree": 0}, "on_each_pair's_order": {"agree": 1, "disagree": 0}, "mean_difference": -0.065, "mean_absolute_difference_as_percent_of_the_mean_size": 5.3, "mean_absolute_difference_in_changes_between_members_as_percent_of_their_mean_size": 2.8}}}, {"quantity": "N 1s binding energy from the clean face's vacuum level, in eV", "methods_and_checks": ["Plane-wave PAW DFT in VASP 6.6.1, as the difference of total energies with and without a core hole, corrected on a surface for the hole's periodic images. Each functional takes the same structure, which r²SCAN+rVV10 in our DFT code relaxed, mostly from a learned potential's proposal. Each element's binding energies are tied to one measured line, so the functionals' agreement on their size shows little, and it's their changes between members that test them. The runs have a frozen core, and on our test molecules r²SCAN's 2p shifts of Al, Si, P and S were on average 6 to 7% larger than all-electron PySCF's, by up to 0.6 eV, and some metals' were off by as large a share or more. A small shift whose initial- and final-state parts nearly cancel can be off by a larger one. A member with unlike atoms of an element gives the sort that its note names. Unless the quantity names an element, that atom can be of another element from one member to the next, as the one that binds comes first. Outside metals each face has its own zero, its vacuum level, so a change of binding energy between faces includes that of their potentials, and spectra wouldn't show it as it stands. Members can differ in their site and coverage, and their own records have the known errors."], "members": [{"member": "bare β-Si₃N₄(0001)", "note": "1s of N in Hf(NEtMe)4, bonded to 2 C and Hf, and to Si of the surface; its own record has a doubt; its sort is unchecked against measurements", "r²SCAN": 404.53, "HSE06": 404.6, "PBEsol": 404.68}, {"member": "β-Si₃N₄(0001) with 6.0 NH₂ and 6.0 NH per nm²", "note": "1s of N in Hf(NEtMe)4 (which has no bond to the surface), bonded to 2 C and Hf; its sort is unchecked against measurements", "r²SCAN": 402.1, "HSE06": 402.14, "PBEsol": 402.25}], "agreement": {"margin": 0.1, "all methods": {"on_each_member's_sign": {"agree": 2, "disagree": 0}, "on_each_pair's_order": {"agree": 1, "disagree": 0}}, "HSE06 against r²SCAN": {"on_each_member's_sign": {"agree": 2, "disagree": 0}, "on_each_pair's_order": {"agree": 1, "disagree": 0}, "mean_difference": 0.055, "mean_absolute_difference_as_percent_of_the_mean_size": 0.0, "mean_absolute_difference_in_changes_between_members_as_percent_of_their_mean_size": 1.2}, "PBEsol against r²SCAN": {"on_each_member's_sign": {"agree": 2, "disagree": 0}, "on_each_pair's_order": {"agree": 1, "disagree": 0}, "mean_difference": 0.15, "mean_absolute_difference_as_percent_of_the_mean_size": 0.0, "mean_absolute_difference_in_changes_between_members_as_percent_of_their_mean_size": 0.0}}}, {"quantity": "shift from free Hf(NEtMe)4's N bonded to 2 C and Hf, in eV", "methods_and_checks": ["Plane-wave PAW DFT in VASP 6.6.1, as the difference of total energies with and without a core hole, corrected on a surface for the hole's periodic images. Each functional takes the same structure, which r²SCAN+rVV10 in our DFT code relaxed, mostly from a learned potential's proposal. Each element's binding energies are tied to one measured line, so the functionals' agreement on their size shows little, and it's their changes between members that test them. The runs have a frozen core, and on our test molecules r²SCAN's 2p shifts of Al, Si, P and S were on average 6 to 7% larger than all-electron PySCF's, by up to 0.6 eV, and some metals' were off by as large a share or more. A small shift whose initial- and final-state parts nearly cancel can be off by a larger one. A member with unlike atoms of an element gives the sort that its note names. Unless the quantity names an element, that atom can be of another element from one member to the next, as the one that binds comes first. Outside metals each face has its own zero, its vacuum level, so a change of binding energy between faces includes that of their potentials, and spectra wouldn't show it as it stands. Members can differ in their site and coverage, and their own records have the known errors."], "members": [{"member": "bare β-Si₃N₄(0001)", "note": "1s of N in Hf(NEtMe)4, bonded to 2 C and Hf, and to Si of the surface; counted from free Hf(NEtMe)4's N bonded to 2 C and Hf; its own record has a doubt; its sort is unchecked against measurements", "r²SCAN": 1.78, "HSE06": 1.79, "PBEsol": 1.75}, {"member": "β-Si₃N₄(0001) with 6.0 NH₂ and 6.0 NH per nm²", "note": "1s of N in Hf(NEtMe)4 (which has no bond to the surface), bonded to 2 C and Hf; counted from free Hf(NEtMe)4's N bonded to 2 C and Hf; its sort is unchecked against measurements", "r²SCAN": -0.65, "HSE06": -0.67, "PBEsol": -0.68}], "agreement": {"margin": 0.1, "all methods": {"on_each_member's_sign": {"agree": 2, "disagree": 0}, "on_each_pair's_order": {"agree": 1, "disagree": 0}}, "HSE06 against r²SCAN": {"on_each_member's_sign": {"agree": 2, "disagree": 0}, "on_each_pair's_order": {"agree": 1, "disagree": 0}, "mean_difference": -0.005, "mean_absolute_difference_as_percent_of_the_mean_size": 1.2, "mean_absolute_difference_in_changes_between_members_as_percent_of_their_mean_size": 1.2}, "PBEsol against r²SCAN": {"on_each_member's_sign": {"agree": 2, "disagree": 0}, "on_each_pair's_order": {"agree": 1, "disagree": 0}, "mean_difference": -0.03, "mean_absolute_difference_as_percent_of_the_mean_size": 2.5, "mean_absolute_difference_in_changes_between_members_as_percent_of_their_mean_size": 0.0}}}, {"quantity": "C 1s binding energy from the clean face's vacuum level, in eV", "methods_and_checks": ["Plane-wave PAW DFT in VASP 6.6.1, as the difference of total energies with and without a core hole, corrected on a surface for the hole's periodic images. Each functional takes the same structure, which r²SCAN+rVV10 in our DFT code relaxed, mostly from a learned potential's proposal. Each element's binding energies are tied to one measured line, so the functionals' agreement on their size shows little, and it's their changes between members that test them. The runs have a frozen core, and on our test molecules r²SCAN's 2p shifts of Al, Si, P and S were on average 6 to 7% larger than all-electron PySCF's, by up to 0.6 eV, and some metals' were off by as large a share or more. A small shift whose initial- and final-state parts nearly cancel can be off by a larger one. A member with unlike atoms of an element gives the sort that its note names. Unless the quantity names an element, that atom can be of another element from one member to the next, as the one that binds comes first. Outside metals each face has its own zero, its vacuum level, so a change of binding energy between faces includes that of their potentials, and spectra wouldn't show it as it stands. Members can differ in their site and coverage, and their own records have the known errors."], "members": [{"member": "bare β-Si₃N₄(0001)", "note": "1s of C in Hf(NEtMe)4, bonded to 3 H and N; the mean of 1 at 290.42 and 3 at 291.16 in r²SCAN; its own record has a doubt; its sort is unchecked against measurements", "r²SCAN": 290.98, "HSE06": 290.99, "PBEsol": 290.94}, {"member": "β-Si₃N₄(0001) with 6.0 NH₂ and 6.0 NH per nm²", "note": "1s of C in Hf(NEtMe)4 (which has no bond to the surface), bonded to 3 H and N; its sort is unchecked against measurements", "r²SCAN": 289.62, "HSE06": 289.65, "PBEsol": 289.56}], "agreement": {"margin": 0.1, "all methods": {"on_each_member's_sign": {"agree": 2, "disagree": 0}, "on_each_pair's_order": {"agree": 1, "disagree": 0}}, "HSE06 against r²SCAN": {"on_each_member's_sign": {"agree": 2, "disagree": 0}, "on_each_pair's_order": {"agree": 1, "disagree": 0}, "mean_difference": 0.02, "mean_absolute_difference_as_percent_of_the_mean_size": 0.0, "mean_absolute_difference_in_changes_between_members_as_percent_of_their_mean_size": 1.5}, "PBEsol against r²SCAN": {"on_each_member's_sign": {"agree": 2, "disagree": 0}, "on_each_pair's_order": {"agree": 1, "disagree": 0}, "mean_difference": -0.05, "mean_absolute_difference_as_percent_of_the_mean_size": 0.0, "mean_absolute_difference_in_changes_between_members_as_percent_of_their_mean_size": 1.5}}}, {"quantity": "shift from free Hf(NEtMe)4's C bonded to 3 H and N, in eV", "methods_and_checks": ["Plane-wave PAW DFT in VASP 6.6.1, as the difference of total energies with and without a core hole, corrected on a surface for the hole's periodic images. Each functional takes the same structure, which r²SCAN+rVV10 in our DFT code relaxed, mostly from a learned potential's proposal. Each element's binding energies are tied to one measured line, so the functionals' agreement on their size shows little, and it's their changes between members that test them. The runs have a frozen core, and on our test molecules r²SCAN's 2p shifts of Al, Si, P and S were on average 6 to 7% larger than all-electron PySCF's, by up to 0.6 eV, and some metals' were off by as large a share or more. A small shift whose initial- and final-state parts nearly cancel can be off by a larger one. A member with unlike atoms of an element gives the sort that its note names. Unless the quantity names an element, that atom can be of another element from one member to the next, as the one that binds comes first. Outside metals each face has its own zero, its vacuum level, so a change of binding energy between faces includes that of their potentials, and spectra wouldn't show it as it stands. Members can differ in their site and coverage, and their own records have the known errors."], "members": [{"member": "bare β-Si₃N₄(0001)", "note": "1s of C in Hf(NEtMe)4, bonded to 3 H and N; the mean of 1 at -0.36 and 3 at 0.37 in r²SCAN; counted from free Hf(NEtMe)4's C bonded to 3 H and N (the mean of 4 such atoms, at 290.79 eV in r²SCAN, which lie from 290.73 to 290.92); its own record has a doubt; its sort is unchecked against measurements", "r²SCAN": 0.19, "HSE06": 0.18, "PBEsol": 0.18}, {"member": "β-Si₃N₄(0001) with 6.0 NH₂ and 6.0 NH per nm²", "note": "1s of C in Hf(NEtMe)4 (which has no bond to the surface), bonded to 3 H and N; counted from free Hf(NEtMe)4's C bonded to 3 H and N (the mean of 4 such atoms, at 290.79 eV in r²SCAN, which lie from 290.73 to 290.92); its sort is unchecked against measurements", "r²SCAN": -1.17, "HSE06": -1.16, "PBEsol": -1.2}], "agreement": {"margin": 0.1, "all methods": {"on_each_member's_sign": {"agree": 2, "disagree": 0}, "on_each_pair's_order": {"agree": 1, "disagree": 0}}, "HSE06 against r²SCAN": {"on_each_member's_sign": {"agree": 2, "disagree": 0}, "on_each_pair's_order": {"agree": 1, "disagree": 0}, "mean_difference": 0.0, "mean_absolute_difference_as_percent_of_the_mean_size": 1.5, "mean_absolute_difference_in_changes_between_members_as_percent_of_their_mean_size": 1.5}, "PBEsol against r²SCAN": {"on_each_member's_sign": {"agree": 2, "disagree": 0}, "on_each_pair's_order": {"agree": 1, "disagree": 0}, "mean_difference": -0.02, "mean_absolute_difference_as_percent_of_the_mean_size": 2.9, "mean_absolute_difference_in_changes_between_members_as_percent_of_their_mean_size": 1.5}}}, {"quantity": "shift from free Hf(NEtMe)4's C bonded to 2 H, N and C, in eV", "methods_and_checks": ["Plane-wave PAW DFT in VASP 6.6.1, as the difference of total energies with and without a core hole, corrected on a surface for the hole's periodic images. Each functional takes the same structure, which r²SCAN+rVV10 in our DFT code relaxed, mostly from a learned potential's proposal. Each element's binding energies are tied to one measured line, so the functionals' agreement on their size shows little, and it's their changes between members that test them. The runs have a frozen core, and on our test molecules r²SCAN's 2p shifts of Al, Si, P and S were on average 6 to 7% larger than all-electron PySCF's, by up to 0.6 eV, and some metals' were off by as large a share or more. A small shift whose initial- and final-state parts nearly cancel can be off by a larger one. A member with unlike atoms of an element gives the sort that its note names. Unless the quantity names an element, that atom can be of another element from one member to the next, as the one that binds comes first. Outside metals each face has its own zero, its vacuum level, so a change of binding energy between faces includes that of their potentials, and spectra wouldn't show it as it stands. Members can differ in their site and coverage, and their own records have the known errors."], "members": [{"member": "bare β-Si₃N₄(0001)", "note": "1s of C in Hf(NEtMe)4, bonded to 2 H, N and C; the mean of 1 at -0.20 and 3 at 0.43 in r²SCAN; counted from free Hf(NEtMe)4's C bonded to 2 H, N and C; its own record has a doubt; its sort is unchecked against measurements", "r²SCAN": 0.28, "HSE06": 0.26, "PBEsol": 0.29}, {"member": "β-Si₃N₄(0001) with 6.0 NH₂ and 6.0 NH per nm²", "note": "1s of C in Hf(NEtMe)4 (which has no bond to the surface), bonded to 2 H, N and C; counted from free Hf(NEtMe)4's C bonded to 2 H, N and C; its sort is unchecked against measurements", "r²SCAN": -0.53, "HSE06": -0.53, "PBEsol": -0.56}], "agreement": {"margin": 0.1, "all methods": {"on_each_member's_sign": {"agree": 2, "disagree": 0}, "on_each_pair's_order": {"agree": 1, "disagree": 0}}, "HSE06 against r²SCAN": {"on_each_member's_sign": {"agree": 2, "disagree": 0}, "on_each_pair's_order": {"agree": 1, "disagree": 0}, "mean_difference": -0.01, "mean_absolute_difference_as_percent_of_the_mean_size": 2.5, "mean_absolute_difference_in_changes_between_members_as_percent_of_their_mean_size": 2.5}, "PBEsol against r²SCAN": {"on_each_member's_sign": {"agree": 2, "disagree": 0}, "on_each_pair's_order": {"agree": 1, "disagree": 0}, "mean_difference": -0.01, "mean_absolute_difference_as_percent_of_the_mean_size": 4.9, "mean_absolute_difference_in_changes_between_members_as_percent_of_their_mean_size": 4.9}}}, {"quantity": "shift from free Hf(NEtMe)4's C bonded to 3 H and C, in eV", "methods_and_checks": ["Plane-wave PAW DFT in VASP 6.6.1, as the difference of total energies with and without a core hole, corrected on a surface for the hole's periodic images. Each functional takes the same structure, which r²SCAN+rVV10 in our DFT code relaxed, mostly from a learned potential's proposal. Each element's binding energies are tied to one measured line, so the functionals' agreement on their size shows little, and it's their changes between members that test them. The runs have a frozen core, and on our test molecules r²SCAN's 2p shifts of Al, Si, P and S were on average 6 to 7% larger than all-electron PySCF's, by up to 0.6 eV, and some metals' were off by as large a share or more. A small shift whose initial- and final-state parts nearly cancel can be off by a larger one. A member with unlike atoms of an element gives the sort that its note names. Unless the quantity names an element, that atom can be of another element from one member to the next, as the one that binds comes first. Outside metals each face has its own zero, its vacuum level, so a change of binding energy between faces includes that of their potentials, and spectra wouldn't show it as it stands. Members can differ in their site and coverage, and their own records have the known errors."], "members": [{"member": "bare β-Si₃N₄(0001)", "note": "1s of C in Hf(NEtMe)4, bonded to 3 H and C; counted from free Hf(NEtMe)4's C bonded to 3 H and C; its own record has a doubt; its sort is unchecked against measurements", "r²SCAN": 0.34, "HSE06": 0.33, "PBEsol": 0.33}, {"member": "β-Si₃N₄(0001) with 6.0 NH₂ and 6.0 NH per nm²", "note": "1s of C in Hf(NEtMe)4 (which has no bond to the surface), bonded to 3 H and C; counted from free Hf(NEtMe)4's C bonded to 3 H and C; its sort is unchecked against measurements", "r²SCAN": -0.49, "HSE06": -0.48, "PBEsol": -0.5}], "agreement": {"margin": 0.1, "all methods": {"on_each_member's_sign": {"agree": 2, "disagree": 0}, "on_each_pair's_order": {"agree": 1, "disagree": 0}}, "HSE06 against r²SCAN": {"on_each_member's_sign": {"agree": 2, "disagree": 0}, "on_each_pair's_order": {"agree": 1, "disagree": 0}, "mean_difference": 0.0, "mean_absolute_difference_as_percent_of_the_mean_size": 2.4, "mean_absolute_difference_in_changes_between_members_as_percent_of_their_mean_size": 2.4}, "PBEsol against r²SCAN": {"on_each_member's_sign": {"agree": 2, "disagree": 0}, "on_each_pair's_order": {"agree": 1, "disagree": 0}, "mean_difference": -0.01, "mean_absolute_difference_as_percent_of_the_mean_size": 2.4, "mean_absolute_difference_in_changes_between_members_as_percent_of_their_mean_size": 0.0}}}]}